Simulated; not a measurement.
{"formula": "S", "space_group": "R-3", "property": "relaxed structure and ground state", "method": {"name": "r²SCAN+D3", "program": "dft", "in_general": "The crystal is relaxed with density functional theory in a plane-wave PAW code, using r²SCAN+D3, with spin. That is r²SCAN, a meta-GGA functional, with the D3(BJ) correction for dispersion forces. DFT starts from a learned potential's guess (PET-MAD or PET-OMat) where that lies near the starting structure, and from the starting structure too where the guess goes far. A few collinear magnetic orders are tried wherever a moment survives, and the relaxation keeps the starting symmetry unless such an order lowers it. All this is at 0 K, for perfectly ordered crystals, without zero-point energy, spin–orbit coupling or a Hubbard U. D3 adds an attraction between pairs of atoms, whose strength goes by their elements and their numbers of neighbours. It is used with Becke–Johnson damping and without its three-body term. D4 has one, but its pair terms differ too, since they depend on charges and have other fitted numbers. In the binding between layers, chains or molecules, that difference outweighed the triples in about half of 38 crystals that we compared. For some elements the pairs' strength can change abruptly with the number of neighbours, which put steps of up to 75 meV per atom in the energies of their measured crystals as we scaled the cells. Such steps turned up with Cr, Mn, Fe, Co, Ni, Ge, Mo, Tc, Ru, Pd, In, Sn, W, Re, Tl and Pb, though seldom with some of them."}, "structure": {"cell": {"a": 10.734, "c": 4.196}, "sites": [["S", "18f", 0.0424, 0.1913, 0.1055]], "relaxed_in": "r²SCAN+D3", "starting_structure": "a measured one from the Crystallography Open Database", "before_relaxation": {"space_group": "R-3", "cell": {"a": 10.818, "c": 4.28}, "sites": [["S", "18f", 0.0428, 0.1882, 0.1055]]}}, "values": {"volume_Å3_per_atom": 23.26, "density_g_per_cm3": 2.29, "formation_energy_eV_per_atom": 0.043, "band_gap_eV": 2.15, "least_direct_gap_eV": 2.25, "magnetic_order": "none"}, "measured": ["Measured at an unlisted temperature: a = 10.818 Å and c = 4.280 Å (Donohue et al., Journal of the American Chemical Society, 1961; COD 9012311). The relaxed volume is 3.5% smaller. In the measured cell, the relaxed fractional coordinates put every atom within 0.04 Å of its measured place."], "notes_on_the_results": {"notes": ["Relaxed S: space group R-3, 6 atoms in the primitive cell, 23.26 Å³ per atom, 2.29 g/cm³", "Neighbours: S has 2 S at 2.07 Å (103° apart).", "The strongest bonds, judged by their lengths, form separate S₆ groups, and the shortest contact between those is S–S at 3.41 Å.", "Formation energy: 0.043 eV per atom, from orthorhombic S₈ (space group Fddd).", "Magnetism: no moments survive from a start with parallel spins.", "Band gap (r²SCAN+D3): 2.15 eV, indirect, from the zone-boundary point k = (0, 1, 0.5) to a point near k = (0.48, −0.43, 0.15). The least direct gap is 2.25 eV, at the zone-boundary point k = (0, 1, 0.5). Here k is in the reciprocal axes of the conventional cell."]}, "run_times": {"this_calculation": ["r²SCAN+D3 single point (6 atoms, 56 k-points, spin-polarised): 5 s on 4 vCPUs (Intel Xeon).", "r²SCAN+D3 relaxation (6 atoms, 56 k-points, 9 steps): 6 s on 4 vCPUs (AMD EPYC).", "r²SCAN+D3 relaxation (6 atoms, 320 k-points, 2 steps): 5 s on 16 vCPUs (Intel Xeon).", "r²SCAN+D3 single point with band energies, 3 runs (6 atoms, 112 k-points): from 4 s (bands at 38 k-points) to 6 s (bands at 40 k-points) on 4 vCPUs (Intel Xeon), summing to 16 s.", "s-dftd3, D3 dispersion energies at several volumes (6 atoms): 1 s on 4 vCPUs (Intel Xeon).", "Together these used 3.2 vCPU-minutes."]}}